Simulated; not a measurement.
{"step": "H2* + O* → OH* + H*", "face": "RuAl(110)", "about": "Part of a network of reactions for the thermal atomic layer deposition of RuAl on itself. The slab was cut from the crystal at rev-vdW-DF2's lattice (a = 2.993 Å), and is 6.3 Å thick, with its lowest 50% of atoms held and Al and Ru outermost. In rev-vdW-DF2 its surface energy is 42% above that of the lowest face that was tried, (100), at chemical potentials midway between those of the film's equilibria with its two neighbouring solids. In rev-vdW-DF2's tests of this slab with Cl, CO and an adatom, a finer k-mesh than the energies' moved an energy of adsorption by up to 0.007 eV (0.4%), a wider cell (where the site was the same) by 0.01 eV (0.6%), and more held layers by 0.05 eV (2.7%), where the percentages are of those energies' mean size. The clean slab has no moment in rev-vdW-DF2, but r²SCAN+rVV10 has a magnetic state that is 1 meV an atom lower, which isn't used.", "method": "Plane-wave PAW DFT in our DFT code. rev-vdW-DF2 made the structures and vibrations, from starts that learned potentials proposed, and r²SCAN+rVV10, optB88-vdW and RPBE are single points on those structures. optB88-vdW is close kin to rev-vdW-DF2, so their agreement shows little, and RPBE has no dispersion, so it binds large fragments too weakly. A star marks what is adsorbed. Each fragment is alone in its cell on a clean face, where a film that grows is crowded and rough. Energies are electronic, with no zero-point energy unless they say so. The slab is Al32Ru32, with its lowest 32 atoms held, in a cell of 1.01 nm² by 25 Å, with a dipole correction. Its k-mesh is 2×2 shifted for structures and 3×3 for energies, which are extrapolated from a Gaussian smearing of 0.2 eV. Each energy had a search for lower electronic states. rev-vdW-DF2's also tested for a magnet, and the other methods have spin only where it found one. Wavenumbers are with the slab held still, so by the reduced mass the stretch of a bond to one of its atoms is too low, by up to about half where that atom is much the lighter. Reactants and products are each at their lowest found, and apart, from runs that aren't among those timed here. For a metal complex that any cycle doses, a whole silane, H2, O2, O3 and N2O, that is only among the forms in which it lands from the gas. Atoms count as bonded within 1.22 times the sum of their covalent radii plus 0.1 Å, and hollows of different stacking aren't told apart.", "search": "The learned potential PET-MAD began 36 scans and 80 guesses with the bonds half made, and refined the lowest. Another learned potential climbed from 32 copies of the lowest tops. DFT tried 2 of the lowest paths, and a lower one may exist. Moves between sites and conformers are taken to be faster than the step. One calculator jumped between all these structures, which is the likely cause of any warning on its trajectory's energy.", "known_errors": ["Against 15 barriers of small molecules on Ru, Rh, Ir and NiAl, derived from measurements (three are those of functionals that match molecular beams, one of them RPBE), the mean absolute error was 0.41 eV (46% of the mean size) in rev-vdW-DF2, 0.50 (55%) in r²SCAN+rVV10, 0.35 (39%) in optB88-vdW and 0.16 (18%) in RPBE. On average rev-vdW-DF2 put the 7 from the gas 0.56 eV (77%) too low, the 5 splittings on the surface 0.29 eV (31%) too low and the 3 recombinations 0.28 eV (22%) too high. In rev-vdW-DF2, 29 differences between them of over 0.2 eV (0.87 on average) were 58% off, and 86% had the right sign. So rev-vdW-DF2 missed our pass mark (0.2 eV and 25%, with differences under 50% off and 85% right in sign). RPBE met it. Trends between faces are barely tested. No measured case had a halogen, a precursor or a large ligand, or was on Mo or a silicide.", "A random 162 steps were searched again on PET-MAD alone, about three times as hard and from another seed. In rev-vdW-DF2 its top was over 0.1 eV lower (about 14% of a typical barrier) in 24, and that much higher in 11. Only 10 of the lower ones were converged saddles that lead to the products, and those were at most 0.5 eV lower.", "As a test of the program alone, VASP made r²SCAN+rVV10 single points on the same structures for 1099 steps of smaller fragments without spin. Its barriers differed from our DFT code's by a mean 0.004 eV (0.6% of their mean size), and by at most 0.03."], "outcome": "The top is a saddle that was converged on DFT's forces, with a negative curvature along its mode. DFT relaxations from its two sides gave the structures before and after it. Those could stop at 0.05 eV/Å, so either may be a shelf and no true minimum. It's the highest point of a path of several stages, not all of which DFT followed.", "top_above_the_reactants_eV": {"r²SCAN+rVV10": 1.59, "optB88-vdW": 1.35}, "reaction_energy_eV": {"rev-vdW-DF2": 0.1, "r²SCAN+rVV10": 0.14, "optB88-vdW": 0.09, "RPBE": 0.04, "range": "0.10 eV, of values near zero (0.05 eV without RPBE)", "signs": "agree"}, "rates": {"about": "By transition-state theory, at kT/h over the highest in free energy of the top and the two sides, with no tunnelling, diffusion or count of equivalent paths. Where two fragments meet, a constant is per site, and is to be multiplied by both coverages. The adsorbate's atoms vibrate harmonically on a rigid slab, with imaginary modes and those under 50 cm⁻¹ raised to that, which understates the entropy of what is loosely bound.", "°C": [200, 300, 400], "forward": {"rev-vdW-DF2_zero_point_change_to_the_top_eV": -0.07, "rev-vdW-DF2_prefactor_over_the_top_at_300_°C_per_s": "4.9e+12", "log10_rate_constant_per_s": {"rev-vdW-DF2": [-1.2, 1.3, 3.0], "r²SCAN+rVV10": [-3.5, -0.6, 1.4], "optB88-vdW": [-1.0, 1.4, 3.1], "RPBE": [-1.2, 1.2, 2.9], "range": [2.5, 2.0, 1.7], "range_without_RPBE": [2.5, 2.0, 1.7]}}, "backward": {"rev-vdW-DF2_zero_point_change_to_the_top_eV": -0.15, "rev-vdW-DF2_prefactor_over_the_top_at_300_°C_per_s": "4.4e+12", "log10_rate_constant_per_s": {"rev-vdW-DF2": [0.6, 2.8, 4.3], "r²SCAN+rVV10": [-1.2, 1.2, 3.0], "optB88-vdW": [0.7, 2.9, 4.3], "RPBE": [0.0, 2.2, 3.8], "range": [1.9, 1.7, 1.3], "range_without_RPBE": [1.9, 1.7, 1.3]}}}, "in_rev-vdW-DF2": {"apart": {"H2*": "H to 1 Ru (×2)", "O*": "O to 1 Al and 2 Ru", "H*": "H to 2 Ru", "OH*": "O to 2 Al"}, "along_the_path": {"before": {"eV_against_the_top_on_the_structures_mesh": -1.33, "parting_H1–H2_Å": 0.97, "forming_H1–O3_Å": 3.33, "bonded": "H to 1 Ru (×2); O to 2 Al and 2 Ru"}, "top": {"eV_against_the_top_on_the_structures_mesh": 0.0, "parting_H1–H2_Å": 1.11, "forming_H1–O3_Å": 1.28, "bonded": "H to 1 Ru; O to 2 Al and 1 Ru"}, "after": {"eV_against_the_top_on_the_structures_mesh": -0.98, "parting_H1–H2_Å": 2.87, "forming_H1–O3_Å": 0.98, "bonded": "H to 1 Al and 1 Ru; O to 2 Al"}}, "at_the_top": {"bonds_to_the_slab_Å": {"H2–Ru(s)": [1.74], "O3–Al(s)": [1.87, 2.04], "O3–Ru(s)": [2.2]}, "bader_charge_e": -1.29, "bader_charges_e": {"H1": 0.38, "H2": -0.27, "O3": -1.4}, "work_function_eV": {"clean": 4.91, "with_it": 5.03}, "d_band_centre_of_the_bonded_atoms_when_clean_eV": -0.83, "largest_move_of_a_slab_atom_Å": 0.35, "wavenumbers_cm-1": "1431i 202 320 373 461 667 982 1123 1614", "structure_Å": "H1 0.00 0.00 1.54; H2 0.18 1.08 1.70; O3 0.03 -1.26 1.28; Ru(s) 0.14 1.67 0.06; Al(s) -0.46 -2.94 0.24; Al(s) 1.27 -0.75 -0.01; Ru(s) -1.55 -0.62 -0.10"}}, "run_times": ["a search for a fragment's poses with the learned potential PET-MAD (66 atoms): 217 s on 16 vCPUs (Intel Xeon).", "a search for a step's saddles with the learned potential PET-MAD (67 atoms): 1,592 s on 16 vCPUs (AMD EPYC).", "rev-vdW-DF2 search for a saddle and its ends in our DFT code, with the learned potential PET-MAD choosing the steps (67 atoms): 3,447 s on 16 vCPUs (Intel Xeon).", "rev-vdW-DF2 relaxation of a slab in our DFT code (64 atoms): 22 s on 16 vCPUs (AMD EPYC).", "rev-vdW-DF2 single point on a slab in our DFT code, with a search for lower electronic states, 3 runs (64 to 67 atoms): 15 to 615 s each on 16 vCPUs (AMD EPYC, Intel Xeon).", "r²SCAN+rVV10 single point on a slab in our DFT code, with a search for lower electronic states, 2 runs (64 to 67 atoms): 112 to 202 s each on 16 vCPUs (Intel Xeon).", "optB88-vdW single point on a slab in our DFT code, with a search for lower electronic states, 2 runs (64 to 67 atoms): 29 to 33 s each on 16 vCPUs (AMD EPYC).", "RPBE single point on a slab in our DFT code, with a search for lower electronic states, 2 runs (64 to 67 atoms): 24 s each on 16 vCPUs (AMD EPYC, Intel Xeon).", "searches for saddles and their ends with a learned potential, and not DFT (67 atoms): 18 s on one shared H100.", "rev-vdW-DF2 force constants of an adsorbate by finite differences in our DFT code (67 atoms): 205 s on 16 vCPUs (Intel Xeon)."]}